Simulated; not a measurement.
{"formula": "V6GaP", "space_group": "Pm-3", "property": "magnetic moments under pressure", "method": {"name": "r²SCAN, from cells of slightly less and more volume with the shape and atoms relaxed, at 0 K", "program": "dft", "known_error": "In our tests of r²SCAN on three strongly magnetic metals, the net moment's fall with pressure was within 12% of the measured one in two of them, but three times too small in YFe₂, and in 29 crystals whose d ln m/d ln V was 1 or more, another meta-GGA found no magnetic order in half, and typically differed by a factor of two in the rest."}, "caution": "The crystal's structure or ground state is in some doubt; see the notes after the results.", "structure": {"cell": {"a": 4.679}, "sites": [["V", "6f", 0.2587, 0, 0.5], ["Ga", "1a", 0, 0, 0], ["P", "1b", 0.5, 0.5, 0.5]], "relaxed_in": "r²SCAN", "starting_structure": "a calculated one, made by putting other elements into a structure from the Materials Project or the Crystallography Open Database and relaxing it with the learned potential PET-OMat"}, "values": {"log_moment_slope_with_log_volume": 0.04, "hydrostatic_bulk_modulus_GPa": 200}, "ground_state": {"method": "r²SCAN", "program": "dft", "energy_above_hull_meV_per_atom": 44, "magnetic_order": "ferromagnetic", "kind_of_order_is_decided_in_this_method": false}, "notes_on_the_results": {"notes": ["With 2% less and more volume (steps of 0.02 in ln V), and the shape and atoms relaxed, in the same magnetic order, the pressure changes by +4.16 and −3.83 GPa, which is a bulk modulus of 200 GPa.", "The integral of the spin density's size, which is 0.13 μB per atom, changes by −0.05% when squeezed and by +0.11% when stretched, so d ln m/d ln V is 0.04. The net moment changes by +0.001 and −0.001 μB per formula unit.", "The remaining notes are on the crystal's structure and ground state.", "The magnetic order is undecided, since the lowest states are too close to rank with confidence. DFT often gives a metal weak moments that the real one lacks, so this one's may not be real."]}, "run_times": {"this_property": ["r²SCAN relaxation in a fixed cell, 3 runs (8 atoms, 864 k-points, spin-polarised): from 12 s (1 step) to 18 s (3 steps) on 16 vCPUs, summing to 43 s."]}}